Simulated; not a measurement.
{"formula": "CsLu3Cu2Te6", "space_group": "C2/m", "property": "Bader charges", "method": {"name": "r²SCAN+rVV10, with Bader's analysis of the density", "program": "our DFT code", "known_error": "In our tests on over 100 crystals, our DFT code's and VASP's mean charges of an element differed by 0.01 e in the median, and by about 0.3 e at most, in perchlorates, where our DFT code's match a calculation with all the electrons."}, "notes": ["Sites are numbered by element in the order of the structure's list, and are given only where an element's atoms differ by 0.05 e or more.", "A Bader charge is not an oxidation state: in a salt it's usually smaller, and in an alloy it also counts how the atoms share the space.", "Our own script averages the atoms' charges, and gives any maximum of the density on a bond between two like atoms of a non-metal or metalloid to those atoms.", "The values leave out spin–orbit coupling.", "The remaining notes are on the crystal's structure and ground state.", "r²SCAN+rVV10 puts Cu's and Ag's filled d levels too high, so such a compound's gap is typically 0.6 to 1.1 eV too narrow, and can close.", "With spin–orbit coupling a gap in r²SCAN+rVV10 is usually too narrow, so it needn't be nearer the real one than the gap without."], "values": {"mean_charges_e": {"Cs": 0.81, "Lu": 1.78, "Cu": 0.14, "Te": -1.07}, "charges_of_unlike_sites_e": {"Te1": -1.25, "Te2": -0.85, "Te3": -1.11}, "mean_basin_volumes_Å3": {"Cs": 40.9, "Lu": 15.4, "Cu": 15.3, "Te": 42.0}}, "structure": {"cell": {"a": 18.3, "b": 4.224, "c": 10.496, "beta": 114.25}, "sites": [["Cs", "2a", 0, 0, 0], ["Lu", "2c", 0, 0, 0.5], ["Lu", "4i", 0.2869, 0, 0.3638], ["Cu", "4i", 0.2712, 0, 0.0799], ["Te", "4i", 0.1385, 0, 0.4177], ["Te", "4i", 0.2994, 0, 0.8582], ["Te", "4i", 0.4239, 0, 0.2804]], "relaxed_in": "r²SCAN+rVV10", "starting_structure": "a calculated one, made by putting other elements into a structure from the Materials Project or the Crystallography Open Database and relaxing it with the learned potential PET-OMat"}, "ground_state": {"method": "r²SCAN+rVV10", "program": "our DFT code", "energy_above_hull_meV_per_atom": 0, "magnetic_order": "none"}, "run_times": {"this_property": ["Our DFT code, r²SCAN+rVV10 single point with Bader charges (12 atoms, 108 k-points): 31 s on 16 vCPUs (Intel Xeon)."]}}